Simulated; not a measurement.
{"film": "amorphous Ga–Zn oxide (Ga:Zn = 5:1)", "atoms_in_a_cell": {"Ga": 60, "Zn": 12, "O": 102}, "method": "Plane-wave PAW calculations in our DFT code, on periodic amorphous cells of about 72 metal atoms, which a learned potential quenched and r²SCAN relaxed. The other methods are single points there, and the nuclei are at rest. DD-PBE0 has 1/ε∞ of exact exchange, and HISS is a double range-separated hybrid. DD-RSH-CAM has Thomas and Fermi's range here, counting the d shells, which isn't fitted to ε(q) as the published method's is. In the gaps that share is 0.309 and that range 1.29 Å⁻¹, while for ε∞ DD-PBE0's share is 1.11 over r²SCAN's ε∞ of the cell. The structures are from the one k-point (¼, ¼, ¼), and the levels and masses from a 2×2×2 mesh that includes Γ. Permittivities are by perturbation theory, with the field on a shifted 2×2×2 mesh. The middle of the smooth cutoff is at 540 eV, or 510 in the hybrids and 570 in TASK, and the ageing's trials were at 330.", "film's_making": "The film is modelled by 8 cubic, periodic and stoichiometric cells of 174 atoms, with no surface and no hydrogen of their own. A learned potential cooled each from a melt, at 10 K/ps from 1,900 to 700 K, at no pressure. r²SCAN relaxed the cells to zero pressure, though a cube keeps a shear stress of about 1 GPa, and aged them: it put a vacancy (neutral, and +2) or a proton at each O, or a hydride beside each metal atom, relaxed, undid that and relaxed again, and kept any form that was over 0.04 eV lower with no O–O or metal–metal bond. A wider search can still find lower ones. A sputtered or ALD film isn't made so, and its structure may differ.", "definitions": "The gap is from the highest filled level to the lowest empty one. The former is a localised tail state, so it isn't a Tauc gap. An edge's zero is the electrostatic potential within 0.5 Å of the O nuclei, less the free atom's, as a mean. It depends on the PAW datasets, so only changes between films in one method mean anything. Those aren't band offsets, since the zero moves with O's neighbours, as a core level does. The mass is the mean of three at the conduction band's minimum, with no carriers. The ions' part is harmonic and at fixed strain, and one soft mode can raise it greatly, so a film's is its cells' median. A metal atom is bonded to each O within 2.65 Å for In, 2.4 for Ga and 2.5 for Zn. The number of atoms that a state is spread over is the inverse of the sum of their shares' squares. Bragg strength is the mean of the three largest |⟨exp(ik·r)⟩|², and crystal-like atoms are counted by Steinhardt's q₆, each for the more ordered of the cations and the anions. A cell that passed 0.35 or 25% was dropped.", "known_errors": "In one cell of InGaZnO₄, Γ alone gave gaps within 0.05 eV (1.1%) of this mesh's in r²SCAN, TASK, HSE06, PBE0, DD-RSH-CAM and G₀W₀, and finer meshes raised r²SCAN's ε∞ by 0.4%. G₀W₀'s gap there, at Γ, was 21% wider from HSE06 than from r²SCAN. Before any ageing, eight cells of InGaZnO₄ that were three times as large had mean gaps at Γ 11 ± 4% narrower in r²SCAN and 7 ± 2% in HSE06 than eight of this size (with standard errors). So the gap isn't converged in size, probably since a larger cell holds a deeper tail state. In r²SCAN those cells were 1.3 ± 0.8% denser, and their mean bonds 0.1 to 0.2% longer. For ten cells drawn at random across the films, r²SCAN in VASP (at 600 eV, with its own PAW datasets) gave gaps at Γ 1.2 to 2.7% narrower than our DFT code's, and pressures of 0.8 to 1.1 GPa, which our DFT code's stiffnesses turn into 0.8 to 1.2% more volume. With harder datasets, at 750 eV and Γ alone, one of them had −0.6 GPa.", "lab_check": "Against measured films, r²SCAN's densities of InGaZnO₄, In₂O₃ and Ga₂O₃ were 2.3% off and the peaks of six bond lengths 0.9% (root mean squares), within our bars of 5 and 2%. Ten measured gaps, of eight compositions from In:Ga:Zn 1:0:1 to Ga₂O₃, were compared with the nearest of ours. On average HSE06's were 21% too narrow, which misses our bar of 15%, r²SCAN's 56%, TASK's 25% and those of G₀W₀ on r²SCAN 6%, while HISS's were 8% too wide, DD-PBE0's 9% and DD-RSH-CAM's 34%. A measured gap is an extrapolated onset, which leaves out the tail states that set these. HSE06's changes with composition were off by 18% of the measured changes (0.14 eV), within our bar of 50%. With no bar set, for InGaZnO₄ and Ga₂O₃ the root of DD-PBE0's ε∞ was 3 to 5% under the refractive index at 620 to 980 nm, and that ε∞ with the ions' part was 1 and 10% over the static permittivity. The masses and edges weren't checked.", "cell": 3, "structure_in_r²SCAN": {"cube's_side_Å": 12.8299, "positions_Å": ["Ga 1.079 6.641 3.135", "Ga 1.691 10.984 9.032", "Ga 10.885 6.755 6.657", "Ga 0.262 2.236 0.777", "Ga 1.163 7.596 0.075", "Ga 4.241 3.095 6.755", "Ga 9.370 11.343 11.174", "Ga 1.192 10.721 4.778", "Ga 10.526 11.201 7.196", "Ga 11.652 5.067 1.263", "Ga 2.919 2.489 11.689", "Ga 10.641 9.309 9.662", "Ga 4.019 12.155 10.608", "Ga 5.731 8.456 5.030", "Ga 8.582 4.071 0.975", "Ga 12.686 10.795 11.912", "Ga 1.096 5.968 6.533", "Ga 3.773 11.774 1.056", "Ga 4.199 7.217 7.886", "Ga 3.713 9.328 12.511", "Ga 7.212 11.285 6.404", "Ga 7.120 0.525 10.587", "Ga 2.639 4.730 9.161", "Ga 12.395 2.986 6.024", "Ga 0.231 8.962 7.559", "Ga 7.746 0.583 4.561", "Ga 11.501 12.556 1.466", "Ga 4.651 1.179 4.383", "Ga 2.702 8.269 5.537", "Ga 4.702 5.715 5.112", "Ga 8.828 11.402 1.241", "Ga 11.212 8.231 0.536", "Ga 5.534 6.926 0.401", "Ga 9.062 6.625 8.733", "Ga 6.650 4.952 7.635", "Ga 12.540 0.599 7.822", "Ga 0.740 5.006 11.626", "Ga 8.557 8.397 5.562", "Ga 7.819 9.581 8.446", "Ga 6.541 11.000 2.810", "Ga 7.269 5.304 10.956", "Ga 3.179 1.891 1.832", "Ga 4.633 10.198 7.828", "Ga 2.971 5.058 1.149", "Ga 10.963 0.304 4.848", "Ga 5.324 3.066 9.665", "Ga 6.209 10.821 12.282", "Ga 5.507 3.670 0.140", "Ga 10.249 4.238 11.124", "Ga 7.258 1.845 7.547", "Ga 0.851 1.014 3.917", "Ga 8.398 8.272 1.438", "Ga 9.964 3.869 7.266", "Ga 7.407 6.184 3.148", "Ga 4.165 10.965 4.584", "Ga 10.966 10.255 3.653", "Ga 10.641 7.447 3.453", "Ga 11.370 4.798 4.287", "Ga 7.185 1.277 1.124", "Ga 1.210 0.657 10.629", "Zn 2.272 7.689 10.010", "Zn 0.822 10.029 1.771", "Zn 9.903 1.312 9.212", "Zn 9.659 1.418 12.414", "Zn 3.495 8.740 2.592", "Zn 6.367 3.438 3.229", "Zn 2.344 3.757 4.190", "Zn 5.968 8.104 10.248", "Zn 12.047 6.284 9.412", "Zn 10.267 2.164 2.682", "Zn 2.733 12.751 6.591", "Zn 12.829 3.464 9.130", "O 3.788 0.678 0.695", "O 8.397 5.241 7.466", "O 10.302 11.490 2.440", "O 12.586 7.224 7.228", "O 1.354 1.659 2.201", "O 12.112 6.138 2.933", "O 11.288 8.770 2.329", "O 2.292 8.543 11.734", "O 7.052 9.356 6.052", "O 6.872 7.205 1.599", "O 10.038 12.324 0.003", "O 6.345 4.596 9.476", "O 3.945 1.418 6.107", "O 6.388 10.790 8.096", "O 4.475 12.407 3.505", "O 8.779 12.768 10.110", "O 8.946 10.004 9.845", "O 8.922 2.471 7.936", "O 9.521 8.531 0.038", "O 11.126 3.875 2.694", "O 8.977 5.396 10.321", "O 10.104 4.670 0.140", "O 0.326 1.512 9.316", "O 1.983 3.843 10.685", "O 1.048 2.546 4.899", "O 5.828 12.093 10.925", "O 8.005 10.939 12.398", "O 5.478 9.248 11.756", "O 1.294 9.208 9.030", "O 5.886 2.519 1.511", "O 2.210 5.164 2.817", "O 7.584 12.608 2.091", "O 3.524 4.398 5.661", "O 3.860 3.368 8.555", "O 9.157 6.937 2.529", "O 8.829 2.243 1.317", "O 5.531 11.107 1.169", "O 3.100 3.279 0.595", "O 8.816 10.641 7.180", "O 2.760 9.754 4.236", "O 6.134 3.254 6.959", "O 10.767 5.461 7.986", "O 3.086 0.927 10.501", "O 7.187 11.652 4.526", "O 7.246 4.231 12.471", "O 4.399 8.813 6.455", "O 7.986 9.941 2.155", "O 11.126 10.558 10.965", "O 9.452 1.128 4.214", "O 0.128 4.035 0.398", "O 11.643 2.882 7.748", "O 3.525 11.261 9.048", "O 4.186 8.013 0.947", "O 12.169 6.649 0.275", "O 10.479 6.303 4.946", "O 4.588 8.657 8.989", "O 7.956 4.491 2.604", "O 5.389 6.097 6.898", "O 7.498 7.802 8.968", "O 4.802 5.247 0.836", "O 11.989 0.542 3.321", "O 12.763 9.139 12.764", "O 3.554 11.163 12.065", "O 11.979 4.532 10.562", "O 6.211 6.665 11.529", "O 7.452 0.384 6.482", "O 4.752 3.008 11.399", "O 3.742 2.490 3.446", "O 4.198 7.362 4.428", "O 11.511 9.865 8.051", "O 0.066 11.674 0.683", "O 3.567 6.264 9.410", "O 1.518 7.973 1.941", "O 1.226 1.639 12.158", "O 1.777 12.468 4.785", "O 5.354 9.780 3.713", "O 10.594 3.531 5.475", "O 6.404 1.773 4.217", "O 2.000 5.927 12.733", "O 10.917 11.388 5.376", "O 1.210 12.245 7.739", "O 0.928 11.658 10.629", "O 9.438 7.803 7.092", "O 1.278 9.638 6.249", "O 4.193 11.431 6.356", "O 6.380 1.594 9.223", "O 7.474 1.284 12.172", "O 12.212 1.019 6.018", "O 10.567 7.524 9.622", "O 1.338 7.119 4.855", "O 0.030 4.811 5.516", "O 2.550 7.071 7.019", "O 10.028 2.447 10.842", "O 11.419 1.520 0.938", "O 1.233 4.681 7.991", "O 10.914 12.687 8.218", "O 5.919 5.146 3.925", "O 7.282 7.385 4.586", "O 12.813 10.486 3.491", "O 0.791 6.499 10.445", "O 10.038 8.917 4.573", "O 2.776 10.319 1.522"], "greatest_shear_stress_from_being_held_cubic_GPa": 1.9}, "network_in_r²SCAN": {"percent_of_atoms_by_their_number_of_bonds": {"Ga": {"4": 63, "5": 33, "6": 3}, "Zn": {"4": 58, "5": 33, "6": 8}, "O": {"2": 3, "3": 82, "4": 15}}, "bonds'_quartiles_Å": {"Ga–O": [1.843, 1.877, 1.928], "Zn–O": [1.958, 1.998, 2.083]}, "percent_of_linked_polyhedra_that_share": {"a corner": 87, "an edge": 13, "a face": 0}, "radius_of_a_cell's_widest_void_to_the_nuclei_Å": 2.5, "Bragg_strength": 0.28, "percent_of_crystal-like_atoms": 3, "mean_Bader_charges_e": {"Ga": 1.97, "Zn": 1.36, "O": -1.32}}, "edge_states_in_HSE06": {"highest_filled": {"atoms_that_it_is_spread_over": 8, "percent_on": {"Ga": 3, "Zn": 16, "O": 81}}, "lowest_empty": {"atoms_that_it_is_spread_over": 160, "percent_on": {"Ga": 39, "Zn": 8, "O": 53}}}, "warnings_on_these_values": ["permittivities: soft_polar_mode"], "values": {"gap, in eV": {"r²SCAN": 2.11, "TASK": 3.24, "HSE06": 3.35, "HISS": 4.3, "DD-PBE0": 4.66, "DD-RSH-CAM": 5.49, "G₀W₀ on r²SCAN": 4.16}, "valence edge against a reference at the O atoms, in eV": {"r²SCAN": -10.04, "TASK": -10.5, "HSE06": -10.91, "HISS": -11.9, "DD-PBE0": -11.76, "DD-RSH-CAM": -12.57}, "conduction edge against a reference at the O atoms, in eV": {"r²SCAN": -7.93, "TASK": -7.25, "HSE06": -7.57, "HISS": -7.6, "DD-PBE0": -7.1, "DD-RSH-CAM": -7.09}, "electron's effective mass, in m₀": {"r²SCAN": 0.283, "TASK": 0.334, "HSE06": 0.3}, "optical permittivity ε∞": {"r²SCAN": 3.55, "DD-PBE0": 3.22}, "ions' part of the static permittivity": {"r²SCAN": 7.7}, "density, in g/cm³": {"r²SCAN": 5.19}, "mean Ga–O bond, in Å": {"r²SCAN": 1.893}, "mean Zn–O bond, in Å": {"r²SCAN": 2.046}, "mean number of bonds of Ga": {"r²SCAN": 4.4}, "mean number of bonds of Zn": {"r²SCAN": 4.5}, "mean number of bonds of O": {"r²SCAN": 3.12}}, "ageing_in_r²SCAN": {"trials": 378, "of_which_lowered_the_cell": 0, "lower_forms_taken": 0, "each_cell's_fall_in_energy_eV": [0.0], "like_trials_afterwards_at_random_sites": 24, "falls_of_over_0.04_eV_in_those": []}, "note_on_the_runs": "A run of the ageing, or of its test, holds dozens to hundreds of relaxations, of which only the longest gives the steps and atoms below. A figure in a warning there is one run's.", "run_times": ["anneals by molecular dynamics, and relaxations with a learned potential, and not DFT, 7 runs (174 atoms): 143 to 1,041 s each on one shared H100.", "r²SCAN relaxation of the atoms and the volume, in our DFT code (174 atoms): 33 s on 16 vCPUs (AMD EPYC).", "r²SCAN relaxations that age the cell, in our DFT code (173 atoms): 1,109 s on one H200.", "permittivities by perturbation theory, in r²SCAN and then DD-PBE0, in our DFT code (174 atoms): 165 s on one H200.", "single points in r²SCAN, TASK, HSE06, HISS, DD-PBE0, DD-RSH-CAM, with the search for lower states, in our DFT code (174 atoms): 186 s on one H200.", "G₀W₀ on r²SCAN, in our DFT code (174 atoms): 32 s on one H200.", "effective masses by perturbation theory, in r²SCAN, TASK and HSE06, in our DFT code (174 atoms): 21 s on one H200.", "r²SCAN relaxations that test the cell's ageing, in our DFT code (173 atoms): 85 s on one H200."]}